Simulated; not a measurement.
{"formula": "Zr4Co4Ge7", "space_group": "I4/mmm", "property": "surface energy and work function", "of": {"face": "(1 0 1)", "termination": "half a plane of Zr2Ge2, with 2 Co at 0.50 Å beneath it as cut"}, "method": {"name": "r²SCAN on a slab", "program": "dft", "known_error": "In our r²SCAN tests on four faces of Fe and Ni, work functions were 0.25 to 1.0 eV too low, and Fe's mean surface energy matched measurement; other magnets' are untested."}, "notes": ["The slab was started in the crystal's magnetic order, and no other was tried at the face.", "The surface stress is rough: in our test on one face of a metal, it went from 0.8 to 1.9 N/m with the mesh and the thickness.", "The moments are sizes, for each element's outermost atoms, however deep those lie. Each is within a sphere whose radius is about 0.4 of its atom's shortest bond, so a change in that bond at the face changes the value by that alone.", "The cut leaves half of one plane on each side, and a face that ends in a whole plane can have very different values.", "The slab is bare and stoichiometric. A learned potential (PET-OMat) chose its cut and starting positions, from which r²SCAN relaxed it. A reconstruction may have been missed, and no other thickness was tried."], "caution": "Some of these results are doubtful; see the notes after them.", "structure": {"cell": {"a": 13.169, "c": 5.237}, "sites": [["Zr", "8h", 0.361, 0.361, 0], ["Zr", "8i", 0.1967, 0, 0], ["Co", "16k", 0.1477, 0.6477, 0.25], ["Ge", "4e", 0, 0, 0.2503], ["Ge", "8h", 0.2082, 0.2082, 0], ["Ge", "8i", 0.4065, 0, 0], ["Ge", "8j", 0.2069, 0.5, 0]], "relaxed_in": "r²SCAN", "starting_structure": "a calculated one from the Materials Project", "slab": {"atoms": 90, "thickness_A": 14.6, "surface_cell": {"a": 9.67, "b": 9.67, "gamma": 85.8}}}, "values": {"surface_energy_J_per_m2": 1.81, "work_function_eV": 4.02, "tensile_surface_stress_averaged_over_directions_N_per_m": 1.1, "outer_atoms_move_out_from_slab_middle_A": {"Zr": -0.16, "Ge": -0.03}, "moment_within_spheres_of_topmost_atoms_μB": {"Co": {"least": 1.4, "greatest": 1.72}}, "their_moment_within_spheres_in_the_crystal_μB": {"Co": 0.58}}, "ground_state": {"method": "r²SCAN", "program": "dft", "energy_above_hull_meV_per_atom": 0, "magnetic_order": "antiferromagnetic"}, "notes_on_the_results": {"notes": ["Those differ slightly, which adds to the error of any difference between the runs, and can by itself fail a check.", "The cut breaks 15.0 Zr–Ge (2.75 to 2.92 Å), 12.9 Co–Ge (2.44 to 2.47 Å), 10.7 Zr–Zr (3.28 to 3.66 Å), 8.6 Zr–Co (3.10 to 3.11 Å), 4.3 Co–Co (2.62 Å) and 2.1 Ge–Ge (2.46 to 2.62 Å) bonds per nm², for the two new faces together.", "Another cut of this face gives 1.75 J/m², as the mean of its two sides.", "Another cut of this face, which the learned potential puts about as low or lower, wasn't calculated to the end or failed a check.", "The remaining notes are on the crystal's structure and ground state.", "DFT often gives a metal weak moments that the real one lacks, so this one's may not be real."]}, "run_times": {"this_property": ["The learned potential PET-OMat, first guess at the structure, which DFT may not use (30 atoms): 7 s on 4 vCPUs (AMD EPYC).", "The learned potential PET-OMat, screening and relaxations of candidate slabs, 3 runs (at most 96 atoms): from 51 s to 91 s (both of those: 1 face) on 16 vCPUs, summing to 3.5 min.", "r²SCAN relaxation in a fixed cell, with its SCF unconverged (60 atoms, 21 k-points, spin-polarised, cell with vacuum, 3 steps): 2.6 h on 16 vCPUs (Intel Xeon).", "r²SCAN relaxation in a fixed cell (60 atoms, 21 k-points, spin-polarised, cell with vacuum, 7 steps): 4.4 h on 32 vCPUs (Intel Xeon).", "r²SCAN single point, 9 runs (spin-polarised): from 7.3 min (30 atoms, 504 k-points) to 39 min (90 atoms, 36 k-points, cell with vacuum) on 16 vCPUs (Intel Xeon), summing to 2.9 h.", "r²SCAN relaxation in a fixed cell, 3 runs (spin-polarised, cell with vacuum): from 11 min (60 atoms, 28 k-points, 7 steps) to 37 min (60 atoms, 28 k-points, 6 steps) on 16 vCPUs (Intel Xeon), summing to 66 min.", "r²SCAN relaxation in a fixed cell, 2 runs (90 atoms, 16 k-points, spin-polarised, cell with vacuum, 7 steps): 26 to 70 min each on 32 vCPUs (Intel Xeon).", "Together these used 297 vCPU-hours.", "These runs were for 6 cuts of its faces together."]}}